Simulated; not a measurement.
{"formula": "PtO2", "space_group": "P6_3mc", "property": "point defect", "of": {"defect": "N on O's site", "site": ["O", "2b", "1/3", "2/3", 0.387]}, "method": {"name": "HSE06 supercell at one k-point, with the atoms held where r²SCAN+rVV10 left them after a search in PBEsol, and corrected for its size", "program": "VASP 6.6.1, with our DFT code for the band gap and the permittivities, and pydefect 0.10.1 for the correction"}, "notes": ["Only the nearest neighbours are listed, so longer bonds may be left out.", "In such a compound of Pt, HSE06's gap may be too wide as well as too narrow, and the levels' depths err with it.", "The remaining notes are on the crystal's structure and ground state.", "In our tests on compounds of Rh, Ir, Pd, Pt or Au with oxygen or a halogen, the gap in r²SCAN+rVV10 was typically 30 to 50% narrower than HSE06's, which may itself be too wide."], "caution": "Some of these results are doubtful; see the notes after them.", "structure": {"cell": {"a": 3.118, "c": 8.246}, "sites": [["Pt", "2b", "1/3", "2/3", 0], ["O", "2a", 0, 0, 0.1133], ["O", "2b", "1/3", "2/3", 0.387]], "relaxed_in": "r²SCAN+rVV10", "starting_structure": "a calculated one from the Materials Project"}, "values": {"host_band_gap_eV": 3.04, "stable_charges": [0, -1], "transition_levels": [{"charges": "0/-1", "above_valence_band_eV": 1.91, "below_conduction_band_eV": 1.13}]}, "ground_state": {"method": "r²SCAN+rVV10", "program": "our DFT code", "energy_above_hull_meV_per_atom": 73, "magnetic_order": "none"}, "notes_on_the_results": {"notes": ["Charges from +1 to −1 were calculated, in a supercell of 72 atoms whose images lie 10.3 Å apart. There, at one mean-value k-point, away from Γ, VASP relaxed nine defect structures with PBEsol, and then, with r²SCAN+rVV10, the best at each charge that the defect held. A relaxation stops, often at its first step in the second functional, once it is predicted to gain under 4 meV more in the first or 8 meV in the second, and that gain is counted. One that runs out of steps may have up to 50 meV left. The size correction (after Kumagai and Oba) uses a static permittivity of 3.7 to 12.9 by axis. Of two sites it is on the one that is lowest at a charge of −1, by 0.02 eV in PBEsol. Its other charges were started only there, and on another site its levels may differ.", "VASP then ran HSE06 on four of the defect's structures and on the perfect cell, with the atoms held. Those are the states that were stable in r²SCAN or might become so, and the hybrid hasn't tested any other charge. The valence-band top is the perfect cell's highest level, moved by r²SCAN's step from its k-point to the true top, and the gap of 3.0 eV is HSE06's by our DFT code. These values leave out spin–orbit coupling, which widens the ground state's gap by 0.02 eV.", "As the Fermi level rises through the gap, the defect's charge goes from 0 to −1. (0/−1) lies 1.91 eV above the valence-band top and 1.13 eV below the conduction-band bottom. No positive state was found to be stable in the gap (though the crossing (+1/0) lies only 0.10 eV inside the valence band).", "Counting from the valence-band top, the study from r²SCAN+rVV10's energies, in the same gap, has (+1/0) at 0.61 eV; (0/−1) at 1.90 eV.", "At a charge of −1, it has 3 Pt at 2.02 Å, where O had 3 Pt at 2.03 Å. At a charge of 0, with one unpaired electron and 61% of the atoms' spin on one N, it has 3 Pt at 1.97 Å, where O had 3 Pt at 2.03 Å.", "At a charge of +1, HSE06 leaves a force of 1.7 eV/Å, net of any in the perfect cell, on an atom of a localised state that misses being stable by 0.10 eV, so that state might gain up to some tenths of an eV by relaxing.", "The remaining notes are on the crystal's structure and ground state.", "The crystal lies 73 meV per atom above another structure of this formula, a measured one (COD 1530633) in space group Pnnm."], "on_the_method": {"known_error": "Only two deep acceptors' levels were checked, which were 0.06 and 0.13 eV deeper than measured."}}, "run_times": {"this_property": ["Our DFT code, r²SCAN single point, 2 runs (6 atoms): 5 s (192 k-points) and 7 s (720 k-points) on 4 vCPUs (AMD EPYC).", "Our DFT code, r²SCAN single point with band energies, 3 runs (6 atoms, 192 k-points): from 6 s (bands at 30 k-points) to 8 s (bands at 89 k-points) on 4 vCPUs (AMD EPYC), summing to 20 s.", "Our DFT code, HSE06 single point with band energies (6 atoms, 192 k-points, bands at 5 k-points): 35 s on 16 vCPUs (Intel Xeon).", "Our DFT code, r²SCAN single point with band energies (6 atoms, 324 k-points, bands at 4 k-points): 9 s on 4 vCPUs (Intel Xeon).", "Our DFT code, r²SCAN DFPT Γ-point phonons, permittivity and Born charges with their ground state (6 atoms, 324 k-points, further k-points of its own for the field's response): 71 s on 4 vCPUs (Intel Xeon).", "pydefect, finite-size charge corrections, 16 runs: 2 to 3 s each on 4 vCPUs, summing to 33 s.", "Its runs, timed or not, include those on the perfect crystal, and the semilocal search for the defect's structures."]}}